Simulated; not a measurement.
{"title": "Selective deposition: a molecule's loss from a full layer of BuPO₃H₂ [butylphosphonic acid] on bare W(110), by heat", "notation": "A star marks what is bound to the surface. Where an atom or a bond is called the face's, it may be the layer's.", "scope": "Only a few sorts of loss were searched, and “the by-product” is whatever leaves the layer. The molecule's going back as it came isn't among them. What a scission leaves on the metal wasn't followed further. No other isomer of what leaves was searched.", "series": [{"series": "Selective deposition: a molecule's loss from a layer of BuPO₃H₂ [butylphosphonic acid] on each surface, by heat", "what_changes": "the surface"}, {"series": "Selective deposition: a molecule's loss from a layer of each inhibitor on bare W(110), by heat", "what_changes": "the inhibitor"}], "method": {"slab": "The slab was cut from the bulk crystal, with 4 atomic layers. The lowest 2 are held at the bulk's places. Its pattern was then repeated in a wider cell. It carries a layer of PC₄H₁₀O₃ from BuPO₃H₂, held by O–W bonds (BuPO₃H₂ → PC₄H₁₀O₃* + ½ H₂), with 8 in the cell, or 5.4 per nm². Learned potentials proposed that packing, and it's full by our own criterion. For each sort of loss up to three molecules were tried, from the half that the potential finds better held (or the nearest pairs, for a disulfide), and the easiest is given. A weaker one may go sooner, and the last ones later. For this record DFT relaxed all but the 42 held atoms of the slab's 228 (W₈₄P₈C₃₂H₈₀O₂₄), in a periodic cell of 12.94 by 12.94 Å at 118° (1.48 nm²) that is 32.5 Å high.", "dft": "Plane-wave PAW DFT, with a cutoff of 540 eV (around which the plane waves fade out), a 2×2 mesh of k-points shifted from Γ by 0.5 and 0.5 of a step, Gaussian smearing of 0.2 eV and a dipole correction. Structures were converged on r²SCAN+rVV10's own forces, to 0.03 eV/Å unless a doubt says otherwise, by our optimiser, in which a learned potential only chooses the next point. Each energy is then a single point with a search for lower electronic states, magnetic ones included. The values in optB88-vdW, rev-vdW-DF2 and RPBE are such single points on r²SCAN+rVV10's structures, and not those methods' own minima or saddles. RPBE has no dispersion term, so can put a state that dispersion binds, as it does a large adsorbed molecule, far too high.", "search_for_reactions": "The sorts of reaction were chosen by rule, from the molecule's groups and the face's sites. Each was searched with the potential PET-MAD (PET-MAD-S 1.6, learned from r²SCAN without spin), with D3(BJ) added, from many conformers at a few sites of each kind, by climbing from half-made bonds and by driving them. DFT followed the likeliest paths of the likeliest sorts, going by their tops and by how firmly their products are held. A product is its own path's, and a lower one may lie at another site. A saddle has a negative curvature in DFT, and was followed down on both sides. No barrier was searched for between the layer and a path's own start. A lower path, or another reaction altogether, may exist.", "warnings": "The optimiser's points go through the program's interface for dynamics, which can warn of a trajectory's energy whenever the search jumps to an unrelated structure. A real change of electronic state at a given structure shows against its single point, and is then listed as a doubt.", "states": "All of these are r²SCAN+rVV10's, unless a key names another method. An atom's number is its place in the cell, and a bonded neighbour is any atom within about 1.3 times the sum of the covalent radii, which at a saddle can be a mere contact. Energies count from the surface before the step, with any arriving gas far away. An imaginary wavenumber is from DFT's curvature along a direction that the optimiser's model gave, so its size is a lower limit. The dipole is the whole cell's, and is positive where its positive end is on top. Positions are those of the molecule and the atoms that hold it, with the vacuum along +z."}, "known_errors": ["This method's transition states missed our check against measurements: r²SCAN+rVV10 put 18 of 19, mostly of small molecules on silicon and metals, lower against the gas than experiments do, and was off by 0.38 eV on average (76% of their mean size, or 3.7 decades in a rate at 250 °C), and rev-vdW-DF2 by 0.30 eV (59%). A second check judged r²SCAN+rVV10's mean errors by pass marks that we fixed beforehand. Its measurements are mostly of small molecules, and its desorptions mostly of weakly bound ones, near 200 K. The 55 free-energy barriers to desorption from metals were 22% off, mostly too high, which passes, but is no better than guessing one value for all (rev-vdW-DF2 was 30% off, mostly too low, and misses). Without Au and Ag r²SCAN+rVV10's error is 32%, which would miss. The 31 on bare oxides and graphite were 18% off, which passes (rev-vdW-DF2 was 29% off, and misses). The 20 prefactors of desorption were 1.5 decades off, mostly too high, which only just passes, but is no better than guessing one value for all. The 16 free-energy barriers to a first reaction on metals were 26% off, mostly too low, which misses (rev-vdW-DF2 was 26% off, mostly too low, and misses). The 14 free-energy barriers to a layer's decomposition on metals were 51% off, mostly too high, which misses, and is no better than guessing one value for all (rev-vdW-DF2 was 50% off, and misses). The worst was four times too high, in a perfect layer that left its fragments no free site, and 3 more layers gave no value. The 10 chances that a precursor reacts at a collision were 4.2 decades off, too high in 8, which misses, and is no better than guessing one value for all (rev-vdW-DF2 was 4.0 decades off, too high in 8, and misses). About half of those references are our estimates from the dose that saturates a face, whereas the calculation is for its best site. The 12 chances that H₂ or CH₄ reacts at a collision with a metal were 1.6 decades off, too high in 12, which passes (rev-vdW-DF2 was 1.0 decades off, too high in 10, and passes). The 43 full layers' densities were 27% off, which misses. On metals the outcome was right for 42 of 43 molecules that react on heating, and 18 of 27 that leave whole, which misses. Another 5 of its slowest cases hadn't ended. No rate was checked for a precursor of Mo, Ru or Hf, on a native oxide, or for any precursor on a layer.", "Outside the rates, energies are electronic ones, extrapolated to no smearing, with no zero-point, thermal or entropy terms and no spin–orbit coupling. They hold for this slab and coverage, and the slab's size wasn't varied for this case.", "The layer is one small, perfect patch, and its neighbours' rearranging adds noise to every energy. A molecule beside a gap, a step or an earlier loss may go much sooner. One that has made further bonds to the face or to its neighbours, which this layer leaves out, may go much later.", "These are calculated steps on ideal slabs, and no forecast of whether or where a film grows, even where the methods agree. A rule that we built on such steps called 22 of 50 published cases of selective deposition rightly (44%), where always saying “no selectivity” gets 25."], "doubts": ["An acid's layer on a metal may also decompose by C–H scission, which wasn't searched, and so may go far sooner than this.", "Some of these results are doubtful; see the notes after them."], "reactions": [{"sort": "P–O scission, with which other bonds in the layer change too", "equation": "PC₄H₁₁O₃* → PC₄H₁₀O₂* + HO*", "reacting_bonds": {"where_the_path's_search_began": "with the P brought to a W atom bonded to one O and ten W, for the third molecule that was tried", "bonds_to_break": ["P89–O92"], "pairs_that_the_search_drew_together": ["P89–W67"]}, "outcome": "One saddle was found on the path.", "doubts": ["Some of these results are doubtful; see the notes after them."], "values": [{"quantity": "energy of the highest saddle, from the surface before it", "eV": {"optB88-vdW": 0.62, "rev-vdW-DF2": 0.52, "RPBE": 0.91}}, {"quantity": "largest rise to a saddle on the path itself", "definition": "The energy of the saddle less that of the path's start.", "eV": {"r²SCAN+rVV10": 0.74, "optB88-vdW": 0.77, "rev-vdW-DF2": 0.65, "RPBE": 1.07}, "agreement": "The slab's 3 methods with dispersion span 0.12 eV, or 16% of r²SCAN+rVV10's value."}, {"quantity": "reaction energy with all the products on the surface, from the surface before it"}], "states": [{"state": "the path's start", "is": "a minimum", "energy_eV": -0.15, "lengths_Å": {"P89–O92": 1.62, "P89–W67": 3.14}, "bonded_neighbours_Å": {"W67": "O90 2.18, 10 W at 2.68 to 3.15", "P89": "O91 1.51, O90 1.52, O92 1.62, C88 1.80", "O92": "H120 1.01, P89 1.62, W84 2.44"}, "bader_charges_e": {"W67": 0.27, "P89": 3.63, "O92": -1.46}, "work_function_eV": 2.3, "dipole_e_Å": 2.26, "other_bonds_since_the_reactants": "O92–H120 and H102–O162 formed, and O91–H102 and O109–H120 parted"}, {"state": "the saddle", "is": "a saddle", "lengths_Å": {"P89–O92": 2.25, "P89–W67": 2.77}, "imaginary_wavenumber_per_cm": 51, "bonded_neighbours_Å": {"W67": "O90 2.15, 10 W at 2.68 to 3.22", "P89": "O90 1.57, O91 1.63, C88 1.82, W83 2.50, W84 2.95", "O92": "H120 0.97, W84 2.01"}, "bader_charges_e": {"W67": 0.34, "P89": 2.27, "O92": -1.19}, "work_function_eV": 2.6, "dipole_e_Å": 2.0, "other_bonds_since_the_reactants": "W83–P89 and O92–H120 formed, and O109–H120 parted"}, {"state": "the path's end", "is": "a minimum", "lengths_Å": {"P89–O92": 2.85, "P89–W67": 2.99}, "bonded_neighbours_Å": {"W67": "O90 2.11, 10 W at 2.69 to 3.18", "P89": "O91 1.60, O90 1.61, C88 1.87, W83 2.63", "O92": "H120 0.97, W84 1.91"}, "bader_charges_e": {"W67": 0.37, "P89": 2.1, "O92": -1.17}, "work_function_eV": 2.74, "dipole_e_Å": 1.88, "other_bonds_since_the_reactants": "W82–O108 and O92–H120 formed, and W83–O91 and O109–H120 parted"}], "positions_Å": {"the saddle": "W67 -0.75 10.91 12.64; W83 -3.28 9.88 12.70; W84 -3.49 12.59 12.72; C88 -2.66 11.31 16.59; P89 -2.43 10.84 14.84; O90 -0.86 10.82 14.79; O91 -3.22 9.42 14.96; O92 -3.40 12.86 14.72; H120 -2.79 13.57 14.98", "the path's end": "W67 -0.78 10.91 12.68; W83 -3.27 9.87 12.68; W84 -3.49 12.58 12.74; C88 -2.81 11.42 16.60; P89 -2.42 10.34 15.12; O90 -0.91 10.78 14.79; O91 -2.40 9.02 16.02; O92 -3.49 12.93 14.61; H120 -2.74 13.42 14.97"}, "notes_on_the_results": {"doubts": ["Its top has no imaginary vibration among the atoms that were moved, so it's very flat, or needs more of the face to move.", "By the path's start, O91–H102 and O109–H120 parted too. The energies include that.", "By the path's end, W82–O108 formed too. The energies include that.", "The path's start, in which the step's bonds haven't yet parted, lies 0.15 eV below the surface before the step. Counted from there, the reaction energy would be that much higher."]}}], "other_sorts_that_were_searched": [{"sort": "P–C scission", "equation": "C₄H₁₀O₃P* → C₄H₉* + HO₃P*", "outcome": "The potential ranked it behind those above, so DFT didn't follow it."}], "rates": {"about": "Rates are by transition-state theory, from each named method's energies on r²SCAN+rVV10's structures, with a value for each temperature. The spread is the range of the methods' logarithms. rev-vdW-DF2 and optB88-vdW are close kin, so their agreement shows little. Gases are ideal, with their translation, rigid rotation, symmetry number and spin. Estimated vibrations come from a rule of ours, which turns a gas's rigid motions into soft vibrations and is fitted to calculated ones, so their prefactors are only typical ones. On 919 calculated states, most of them outside that fit, it misses the free energy's thermal part by 12% on average (about 13-fold in a rate at 280 °C), and by far more with bulky ligands, so it's shifted to match a like calculated state where there is one. “At once” marks a constant over kT/h, about 10¹³ s⁻¹, where this theory fails and no spread is given. A reaction's rate is how fast an unreacted site is converted for good, if that were its only reaction. A product can fall back until its by-product leaves, or until a further step uses it up, which is assumed to take a second. Only the time that a site spends unreacted is counted, so a rate can exceed that step's. Tunnelling, other conformers and a weakly bound molecule's free gliding are left out, so the spread isn't the whole error. These are single steps on an ideal face, and not rates of growth.", "celsius": [150, 250, 350, 450], "reactions": [{"equation": "PC₄H₁₁O₃* → PC₄H₁₀O₂* + HO*", "note": "By r²SCAN+rVV10 at 150 °C its product mostly falls back, so its rate rests on the assumed further step, and would be higher if that is quicker, as when its parts move apart on the metal or one of them desorbs.", "vibrations": "estimated", "over_its_transition_state": {"log10_prefactor_per_second_at_250_C": 13.5, "arrhenius_activation_energy_eV_at_250_C": {"r²SCAN+rVV10": 0.64, "rev-vdW-DF2": 0.57, "optB88-vdW": 0.66}, "log10_rate_constant_per_second": {"rev-vdW-DF2": [6.7, 8.0, 8.9, 9.5], "optB88-vdW": [5.6, 7.1, 8.1, 8.9]}}, "log10_reverse_rate_constant_per_second": {"r²SCAN+rVV10": [5.2, 6.8, 7.8, 8.6], "rev-vdW-DF2": [5.5, 7.0, 8.1, 8.8], "optB88-vdW": [5.2, 6.8, 7.9, 8.7], "spread": [0.3, 0.2, 0.3, 0.2]}, "log10_rate_of_first_reaching_its_product_per_site_per_second": {"rev-vdW-DF2": [6.7, 8.0, 8.9, 9.5], "optB88-vdW": [5.6, 7.1, 8.1, 8.9]}, "log10_rate_per_site_per_second": {"rev-vdW-DF2": [1.2, 1.0, 0.8], "optB88-vdW": [0.3, 0.2, 0.2]}}]}, "notes_on_the_results": {"doubts": ["In PC₄H₁₁O₃* → PC₄H₁₀O₂* + HO* nothing was followed to the gas. Its products lie where the path ended, which may be far above their lowest places. So the molecule may decompose nearly as fast as it crosses that top."]}, "run_times": ["r²SCAN+rVV10 relaxation, with the learned potential PET-MAD choosing the steps (228 atoms): 244 s on 16 vCPUs (AMD EPYC).", "r²SCAN+rVV10 single point, with a search for lower electronic states, 4 runs (228 atoms): 1,354 to 2,010 s each on 16 vCPUs (AMD EPYC).", "search for the step's paths with the learned potential PET-MAD and D3(BJ), 2 runs (228 atoms): 6,125 to 7,783 s each on 32 vCPUs (AMD EPYC).", "r²SCAN+rVV10 search for saddles and their ends in the DFT code, with the learned potential PET-MAD choosing the steps (228 atoms): 7,950 s on 16 vCPUs (Intel Xeon).", "rev-vdW-DF2 single point, with a search for lower electronic states (228 atoms): 841 s on 16 vCPUs (AMD EPYC).", "optB88-vdW single point, with a search for lower electronic states (228 atoms): 1,313 s on 16 vCPUs (AMD EPYC).", "RPBE single point, with a search for lower electronic states (228 atoms): 702 s on 16 vCPUs (AMD EPYC).", "rev-vdW-DF2 single points on 3 structures in the DFT code, with a search for lower electronic states (228 atoms): 2,237 s on 16 vCPUs (AMD EPYC).", "optB88-vdW single points on 3 structures in the DFT code, with a search for lower electronic states (228 atoms): 3,128 s on 16 vCPUs (Intel Xeon).", "RPBE single points on 3 structures in the DFT code, with a search for lower electronic states (228 atoms): 2,415 s on 16 vCPUs (AMD EPYC).", "r²SCAN+rVV10 force constants by finite differences in the DFT code, 4 runs (228 atoms): 1,101 to 9,406 s each on 16 vCPUs (AMD EPYC, Intel Xeon)."]}